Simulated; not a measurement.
{"formula": "AgMgRhF6", "space_group": "P-31c", "property": "Bader charges", "method": {"name": "r²SCAN, with Bader's analysis of the density", "program": "our DFT code", "known_error": "In our tests on over 100 crystals, our DFT code's and VASP's mean charges of an element differed by 0.01 e in the median, and by about 0.3 e at most, in perchlorates, where our DFT code's match a calculation with all the electrons."}, "notes": ["A Bader charge is not an oxidation state: in a salt it's usually smaller, and in an alloy it also counts how the atoms share the space.", "Our own script averages the atoms' charges, and gives any maximum of the density on a bond between two like atoms of a non-metal or metalloid to those atoms.", "The remaining notes are on the crystal's structure and ground state.", "r²SCAN puts Cu's and Ag's filled d levels too high, so such a compound's gap is typically 1 to 2 eV too narrow, and can close."], "values": {"mean_charges_e": {"Ag": 0.86, "Mg": 1.79, "Rh": 1.64, "F": -0.72}, "mean_basin_volumes_Å3": {"Ag": 20.1, "Mg": 4.5, "Rh": 12.2, "F": 14.5}}, "structure": {"cell": {"a": 5.255, "c": 10.422}, "sites": [["Ag", "2b", 0, 0, 0], ["Mg", "2c", "1/3", "2/3", 0.25], ["Rh", "2d", "2/3", "1/3", 0.25], ["F", "12i", 0.0013, 0.3598, 0.648]], "relaxed_in": "r²SCAN", "starting_structure": "a calculated one from the Alexandria database"}, "ground_state": {"method": "r²SCAN", "program": "our DFT code", "energy_above_hull_meV_per_atom": 30, "magnetic_order": "none"}, "run_times": {"this_property": ["Our DFT code, r²SCAN single point with Bader charges (18 atoms, 196 k-points): 17 s on 4 vCPUs (AMD EPYC)."]}}